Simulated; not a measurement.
{"formula": "Ge2SiO6", "space_group": "C2/c", "property": "surface energy and band edges", "of": {"face": "(1 1 -1)", "termination": "O, with GeO2 at 1.47 Å beneath it as cut"}, "method": {"name": "r²SCAN on a slab", "program": "dft"}, "notes": ["The cut isn't flat, but goes round some atoms.", "The cut breaks 3.5 Ge–O (1.75 Å) bonds per nm², for the two new faces together.", "The slab is bare and stoichiometric. A learned potential (PET-OMat) chose its cut and starting positions, from which r²SCAN relaxed it, with its middle held.", "The remaining notes are on the crystal's structure and ground state.", "The crystal's structure is within 0.1 Å of space group Ibam.", "The gap in r²SCAN is typically 20 to 30% too narrow, by our tests."], "caution": "Some of these results are doubtful; see the notes after them.", "structure": {"cell": {"a": 10.689, "b": 11.198, "c": 5.162, "beta": 118.77}, "sites": [["Ge", "8f", 0.2495, 0.0839, 0.378], ["Si", "4e", 0, 0.2509, 0.25], ["O", "8f", 0.0983, 0.3329, 0.537], ["O", "8f", 0.0989, 0.169, 0.1604], ["O", "8f", 0.2485, 0.0496, 0.7076]], "relaxed_in": "r²SCAN", "starting_structure": "a calculated one from the Alexandria database", "slab": {"atoms": 90, "thickness_A": 23.4, "surface_cell": {"a": 7.74, "b": 7.75, "gamma": 105.5}}}, "values": {"surface_energy_J_per_m2": null, "ionisation_energy_eV": null, "electron_affinity_eV": null}, "ground_state": {"method": "r²SCAN", "program": "dft", "energy_above_hull_meV_per_atom": 76, "magnetic_order": "none"}, "notes_on_the_results": {"notes": ["More than 3.5 Å below the face, neighbouring atoms move 0.6 Å against each other as the slab relaxes, so it may no longer be a piece of this crystal. So its figures are unreliable, and none is given as a value."], "on_the_method": {"known_error": "None applies, since it gives no value."}}, "run_times": {"this_property": ["The learned potential PET-OMat, first guess at the structure, which DFT may not use (18 atoms): 9 s on 4 vCPUs (Intel Xeon).", "The learned potential PET-OMat, screening and relaxations of candidate slabs, 4 runs: from 2.8 min (at most 128 atoms, 1 face) to 15 min (at most 128 atoms, 13 faces) on 16 vCPUs, summing to 25 min.", "r²SCAN relaxation in a fixed cell (36 atoms, 12 k-points, cell with vacuum, 5 steps): 98 s on 4 vCPUs (AMD EPYC 7R43).", "r²SCAN single point, 3 runs: from 12 s (18 atoms, 48 k-points) to 31 s (36 atoms, 12 k-points, cell with vacuum) on 4 vCPUs (Intel Xeon), summing to 60 s.", "r²SCAN relaxation in a fixed cell, 5 runs (cell with vacuum): from 28 s (54 atoms, 8 k-points, 6 steps) to 83 s (90 atoms, 9 k-points, 10 steps) on 16 vCPUs (AMD EPYC), summing to 4.6 min.", "r²SCAN single point, 6 runs (cell with vacuum): from 14 s (54 atoms, 6 k-points) to 33 s (90 atoms, 8 k-points) on 16 vCPUs (AMD EPYC), summing to 2.3 min.", "r²SCAN single point, 2 runs: 14 s (36 atoms, 6 k-points, cell with vacuum) and 15 s (18 atoms, 54 k-points) on 4 vCPUs (AMD EPYC).", "r²SCAN single point with band energies, 3 runs (cell with vacuum): from 39 s (54 atoms, 12 k-points, bands at 29 k-points) to 71 s (90 atoms, 9 k-points, bands at 20 k-points) on 16 vCPUs (AMD EPYC), summing to 2.8 min.", "r²SCAN single point with band energies, 2 runs (18 atoms, bands at 1 k-point): 7 s (18 k-points) and 9 s (36 k-points) on 4 vCPUs (AMD EPYC).", "HSE06 single point with band energies (18 atoms, 18 k-points, bands at 1 k-point): 11 s on 16 vCPUs (AMD EPYC).", "HSE06 single point, 2 runs (6 k-points, cell with vacuum): 27 s (36 atoms) and 87 s (54 atoms) on 16 vCPUs (AMD EPYC).", "Together these used 10 vCPU-hours.", "These runs were for 3 cuts of its faces together."]}}